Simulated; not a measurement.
{"formula": "HgCl2", "space_group": "Pnma", "property": "an insulator's gap by self-consistent GW, the same whatever the starting functional", "method": {"name": "QSGW, starting from the crystal as relaxed in r²SCAN+rVV10", "program": "VASP 6.6.1; our DFT code", "as_run": ["QSGW, by VASP on top of our DFT code's G₀W₀, on the structure that r²SCAN+rVV10 relaxed in our DFT code, without spin–orbit coupling or phonons. Starting from HSE06, the levels and orbitals are iterated in both G and the screening."], "by_quantity": ["band gap, least direct gap: QSGW"], "in_general": "Quasiparticle self-consistent GW iterates the levels and orbitals until they reproduce themselves, so it doesn't depend on the starting functional. Its screening lacks the attraction between electrons and holes and is too weak, so its gaps were 0.55 eV wider than measured ones on average over 154 crystals (Großmann and colleagues, 2025). Spin–orbit coupling and phonons, which both narrow gaps, are left out. Our DFT code calculates the first step and VASP the further cycles. Our own scripts extrapolate the first step in plane waves and k-points, add the cycles' change, corrected for their coarse mesh, and interpolate onto denser bands."}, "notes": ["QSGW, by VASP on top of our DFT code's G₀W₀, on the structure that r²SCAN+rVV10 relaxed in our DFT code, without spin–orbit coupling or phonons. Starting from HSE06, the levels and orbitals are iterated in both G and the screening."], "values": {"band_gap_by_QSGW_in_eV": 6.08, "least_direct_gap_by_QSGW_in_eV": 6.08}, "structure": {"cell": {"a": 12.642, "b": 5.863, "c": 4.269}, "sites": [["Hg", "4c", 0.1249, 0.25, 0.0462], ["Cl", "4c", 0.2676, 0.25, 0.3831], ["Cl", "4c", 0.4833, 0.25, 0.7941]], "relaxed_in": "r²SCAN+rVV10", "starting_structure": "a measured one from the Crystallography Open Database"}, "notes_on_the_results": {"notes": ["Band gap by QSGW: 6.08 eV, direct, at Γ.", "Between the two edge states HSE06 gives a gap of 4.13 eV, one step of GW from it gives 5.52 and QSGW gives 6.08.", "Spin–orbit coupling changes r²SCAN's gap by under 0.02 eV, which isn't included."], "on_the_method": {"caveats": ["The numerical error is about ±0.11 eV, its largest part from the cycles' k-mesh."], "uncertainty_of_the_calculation": {"band gap": "0.11 eV"}}}, "run_times": {"this_calculation": ["Our DFT code, G₀W₀@HSE06 quasiparticle energies with their ground state (12 atoms, 8 k-points, 787 bands, 100 eV screening cutoff): 63 min on 4 vCPUs (AMD EPYC).", "Our DFT code, G₀W₀@HSE06 quasiparticle energies with their ground state (12 atoms, 18 k-points, 787 bands, 100 eV screening cutoff): 16 min on 16 vCPUs (Intel Xeon).", "Our DFT code, G₀W₀@r²SCAN quasiparticle energies with their ground state, 2 runs (12 atoms, 4 k-points): 2.3 min (787 bands, 100 eV screening cutoff) and 4.3 min (841 bands, 105 eV screening cutoff) on 4 vCPUs (Intel Xeon).", "Our DFT code, G₀W₀@r²SCAN quasiparticle energies with their ground state (12 atoms, 4 k-points, 1,591 bands, 165 eV screening cutoff): 3.2 min on 16 vCPUs (AMD EPYC).", "Our DFT code, G₀W₀@r²SCAN quasiparticle energies with their ground state (12 atoms, 4 k-points, 3,081 bands, 260 eV screening cutoff): 10 min on 60 vCPUs (AMD EPYC).", "Our DFT code, r²SCAN+rVV10 single point with band energies, 2 runs (12 atoms, 32 k-points): 14 s (bands at 1 k-point) and 15 s (bands at 8 k-points) on 4 vCPUs (Intel Xeon).", "Our DFT code, r²SCAN single point, 2 runs (12 atoms): 5 s (32 k-points) and 15 s (150 k-points) on 4 vCPUs.", "Our DFT code, r²SCAN single point with band energies (12 atoms, 32 k-points, bands at 72 k-points): 7 s on 16 vCPUs (AMD EPYC).", "Our DFT code, r²SCAN single point with band energies (12 atoms, 32 k-points, bands at 4 k-points): 10 s on 4 vCPUs (Intel Xeon).", "Our DFT code, r²SCAN+SOC single point with band energies (12 atoms, 32 k-points, with a search for the band edges over many further k-points): 96 s on 16 vCPUs (AMD EPYC)."]}}